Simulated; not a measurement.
{"formula": "NaCa4(BO3)3", "space_group": "Ama2", "property": "piezoelectric response", "method": {"name": "r²SCAN, from the Berry phases and stresses of strained cells, the Born charges and the vibrations at Γ, at 0 K", "program": "dft", "known_error": "In our tests of r²SCAN on three crystals like wurtzite, d₃₃ was 2 to 20% from the measured one, and a soft crystal's coefficients, or those whose electrons' and atoms' parts largely cancel, can be much further off."}, "notes": ["The coefficients are the independent ones of one domain, in Voigt's notation, with x along a and y in the plane of a and b. e is for a held strain, and d for a free crystal. Both change sign in the inverted crystal.", "The remaining notes are on the crystal's structure and ground state.", "The gap in r²SCAN is typically 20 to 30% too narrow, by our tests."], "caution": "Some of these results are doubtful; see the notes after them.", "values": {"largest_longitudinal_e_C_per_m2": 0.94, "largest_longitudinal_d_pC_per_N": null, "largest_shear_d_pC_per_N": null, "size_of_hydrostatic_d_pC_per_N": 3.0, "largest_longitudinal_g_mV_m_per_N": 103, "largest_thickness_coupling_k2_percent": 3.0, "largest_shear_thickness_coupling_k2_percent": null, "largest_clamped_film_e31f_C_per_m2": 1.94, "largest_harvesting_figure_GPa": 18.1, "e_C_per_m2": {"e15": -1.2, "e24": -0.38, "e31": -0.34, "e32": 0.35, "e33": 0.65}, "d_pC_per_N": null, "elastic_constants_GPa": {"C11": 186, "C12": 68.5, "C13": 71.6, "C22": 137, "C23": 52.7, "C33": 185, "C44": 44.2, "C55": 22.2, "C66": 45.2}}, "structure": {"cell": {"a": 10.655, "b": 11.205, "c": 6.469}, "sites": [["Na", "4b", 0.25, 0.0727, 0.0051], ["Ca", "4a", 0, 0, 0.4318], ["Ca", "4b", 0.25, 0.3497, 0.205], ["Ca", "8c", 0.0282, 0.2861, 0.5719], ["B", "4a", 0, 0, 0.8558], ["B", "4b", 0.25, 0.1217, 0.4189], ["B", "4b", 0.25, 0.3286, 0.7792], ["O", "4a", 0, 0, 0.0672], ["O", "4b", 0.25, 0.0458, 0.5828], ["O", "4b", 0.25, 0.3602, 0.5744], ["O", "8c", 0.0284, 0.3964, 0.2506], ["O", "8c", 0.1389, 0.161, 0.3255], ["O", "8c", 0.1386, 0.3107, 0.885]], "relaxed_in": "r²SCAN", "starting_structure": "a measured one from the Crystallography Open Database"}, "ground_state": {"method": "r²SCAN", "program": "dft", "energy_above_hull_meV_per_atom": 3, "magnetic_order": "none"}, "notes_on_the_results": {"notes": ["Strain coefficients, for a free crystal, as calculated but too unsure to count: d₁₅ = −54.0, d₂₄ = −8.7, d₃₁ = −4.7, d₃₂ = 3.2 and d₃₃ = 4.4 pC/N.", "The longitudinal e is largest in size along (x, y, z) = (0.85, 0.00, 0.52), at −0.94 C/m². Of that, −0.04 comes from the electrons with the atoms held, and −0.90 from the atoms' shifts, to which the vibration at 69 cm⁻¹ (42% O, 39% Ca and 17% Na, by kinetic energy) gives −0.99.", "A plate's most nearly longitudinal thickness vibration has a coupling k² of up to 3.0%, with the plate's normal along (x, y, z) = (0.80, 0.00, 0.60). Along it, the static permittivity with the cell held is 19.4, and the stiffness against stretching is 154 GPa. A shear thickness vibration's k² is too unsure to count as a result, since a small error in the forces would change it by more than a quarter.", "In a film that its substrate holds in the plane, the transverse coefficient e₃₁,f, which is the charge on its faces for a stretch in the plane, is up to 1.94 C/m² in size, with the film's normal along (x, y, z) = (0.92, 0.00, 0.40). With that normal, e₃₁,f is +1.94 C/m² for a stretch along (x, y, z) = (−0.40, 0.00, 0.92), against +0.51 for one across that. Of the +1.94, +0.03 comes from the electrons with the atoms held, and +1.91 from the atoms' shifts, to which the vibration at 69 cm⁻¹ (42% O, 39% Ca and 17% Na, by kinetic energy) gives +1.96. The harvesting figure e₃₁,f²/ε is up to 18.1 GPa, with the normal along (x, y, z) = (0.88, 0.00, 0.47), where e₃₁,f is 1.91 C/m² in size and the film's relative permittivity is 22.7.", "The strain coefficients d are too unsure to count one by one, since together they would change by more than a quarter with C₁₁, C₂₂, … C₆₆ each 1 GPa stiffer and the vibrations stiffer by their likely error. Most of that change comes from the vibrations, the lowest of which is at 47 cm⁻¹. So stiffened, the largest longitudinal d would be 14.9 pC/N and the largest shear coefficient would be 36.2 pC/N. A plate's largest voltage coefficient g is less sensitive, and is 103 mV m/N in size, with the field along (x, y, z) = (0.74, 0.00, 0.67). The hydrostatic coefficient, which is the polarisation that an equal pressure on all sides gives, is less sensitive, and is 3.0 pC/N in size. For a field along the polar axis, in whichever sense gives the larger result, the least of the three principal strain coefficients is −4.4 pC/N.", "Those oversensitive figures came out as follows: the shear k² 22.6%, the largest longitudinal d 21.8 pC/N and the largest shear coefficient 54.0 pC/N."]}, "run_times": {"this_property": ["r²SCAN DFPT Γ-point phonons, permittivity and Born charges with their ground state (34 atoms, 24 k-points, further k-points of its own for the field's response): 70 s on 16 vCPUs (AMD EPYC).", "r²SCAN single point with Berry-phase polarisation (34 atoms, 48 k-points): 24 s on 4 vCPUs (AMD EPYC).", "r²SCAN single point with Berry-phase polarisation, 6 runs (34 atoms, 48 k-points): 7 to 13 s each on 16 vCPUs (AMD EPYC), summing to 65 s.", "Together these used 38 vCPU-minutes."]}}